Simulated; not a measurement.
{"material": "amorphous SiO₂/largely crystalline HfO₂ with an oxide layer of 50% W and 50% Zr, at 10.9×10¹⁴ cations/cm²", "family": "thinner and thicker dipole layers between amorphous silica and largely crystalline hafnia", "design": {"dopant": "Zr", "codopant": "W", "share": 50, "cations": 12}, "added_cations_1e14_per_cm2": {"W": 5.44, "Zr": 5.44}, "method": "Learned potentials made this structure. NEP89 quenched the two films, and PET-MAD relaxed them, and then, with every mass set to 25 u, melted the middle of the stack at 5000 K, held it at 3200 K for 4.5 ps, cooled it to 1400 K in 9 ps and then to 100 K, and relaxed it. r²SCAN at 500 eV (PAW, Γ point, dipole correction) then relaxed it for up to 12 steps, towards 0.12 eV/Å. Atoms tagged 0 stayed where the potentials put them, and those tagged 2 moved as one body. The undoped stacks' and crystalline oxides' values were calculated beforehand in the DFT code, with the same PAW files. A threshold shift is the vacuum step of a blank, which is the same stack with a layer of HfO₂, less this stack's. The blank's layer has as many cations as this one. What HSE06 adds to the blank is taken from a blank with eight. No cell was tested for whether bonds still join the silica to the hafnia.", "check_against_measurements": "At this dose the method failed its check. With La, Al and Y, mean shifts from the blank were 0.37 V off, where predicting no shift gives 0.29, though the three came out in the measured order. From the stack with no layer, which wasn't the check's zero, they were 0.20 V off. The measured values were interpolated or scaled from other doses, and the other elements and quantities are unchecked at this one. No measured shift was compared for W. No measured shift was compared for Zr.", "limits": "There is no silicon channel, gate metal or fixed charge, and the layer was put at the interface by hand. The potentials have no explicit long-range electrostatics. PET-MAD's energies favour large dipoles more than r²SCAN's do, so it probably exaggerates differences between layers. The slab's free faces can set its gap. The melt's height is fixed by an assumed volume for each oxide, which the added thickness mostly repeats.", "note": "This is one small glass. Its step scatters from glass to glass by 0.6 to 1.2 V, depending on the layer, so only the mean of many is a prediction. A state's shares are as the DFT code divides it among the atoms, and another division would give other shares.", "zero_of_the_shifts": "The blank only adds HfO₂ to HfO₂, which should shift nothing, yet its vacuum step lies 0.41 ± 0.05 V from that of the stack with no layer, for an unknown cause. So the zero of these shifts is unsure by about that much, and those from the blank were mostly more negative than the measured ones. This layer's mean shift is negative from the blank and positive from the stack with no layer, so the calculation doesn't show which way it moves a threshold.", "threshold_shift_of_all_cells_V": {"mean": -0.16, "standard_error": 0.068, "cells": 128, "mean_from_the_stack_with_no_layer": 0.25}, "r2SCAN": {"vacuum_step_hafnia_less_silica_eV": -1.672, "slab_gap_eV": 3.306, "highest_filled_state_shares": {"O": 0.95, "Si": 0.0, "Hf": 0.04, "W": 0.0, "Zr": 0.0}, "lowest_empty_state_shares": {"O": 0.38, "Si": 0.0, "Hf": 0.05, "W": 0.56, "Zr": 0.01}, "threshold_shift_V": -0.251, "largest_force_left_eV_per_angstrom": 0.356, "dopants": {"W": {"effective_coordination_number": 4.68, "oxygen_bond_angstrom": 1.842, "share_of_its_oxygens_on_Si": 0.14, "share_of_its_oxygens_on_Hf": 0.38}, "Zr": {"effective_coordination_number": 5.41, "oxygen_bond_angstrom": 2.072, "share_of_its_oxygens_on_Si": 0.28, "share_of_its_oxygens_on_Hf": 0.38}}, "Si_O_Si_bridges": 42, "oxygens_on_one_Si": 12, "O_O_bonds": 0}, "structure_from_the_learned_potentials": {"cell_angstrom": [10.5, 10.5, 32.0], "elements": "O O O O O O Si O Si Si Si O O O O O Si Si Si O O O O O O Si Si Si O O O Si O O O O Si O O O O Si O O O O Si Si O O Si Si O O Si O O O O O Si Si Si Si O O O Si O O O Si O O Hf O O Hf Hf Hf O O O Hf O O O O Hf O O O Hf O O Hf O O O O Hf O Hf O O Hf O O O O O O Hf Hf Hf O Hf Hf O O O Hf Hf O Hf O O O Hf O Hf O O O O O O O O Hf Hf O O Hf O W W O O O Zr Zr O O O O Zr O W O O O O O O Zr O O O Zr O Zr W O O O W O O O O O O W O O", "tags": "010001100100101110101101100111011110100001101111011100001100000110101010222211121121122122122121222111221222211122111111122211121211212121222211111111111111111111111111111111111111111111", "positions_angstrom": [[2.609, 7.785, 8.377], [7.363, 4.084, 10.754], [5.663, 5.964, 8.594], [4.306, 8.141, 6.428], [8.296, 1.01, 6.265], [5.745, 8.425, 11.429], [8.11, 0.362, 11.328], [8.242, 5.737, 7.589], [5.286, 4.387, 8.527], [8.762, 3.533, 11.304], [10.488, 8.053, 6.542], [6.395, 3.799, 7.518], [5.438, 2.891, 12.215], [2.153, 3.563, 5.808], [4.995, 3.809, 9.968], [1.058, 9.119, 9.937], [0.714, 4.397, 9.42], [8.825, 5.439, 6.102], [1.237, 7.638, 9.203], [3.838, 4.085, 7.866], [4.574, 1.194, 10.127], [2.863, 8.182, 17.874], [0.274, 1.742, 6.098], [7.551, 10.119, 12.673], [5.011, 0.319, 12.525], [6.728, 1.001, 6.595], [0.624, 3.317, 6.343], [1.667, 6.546, 15.736], [7.477, 6.927, 10.032], [9.361, 10.086, 10.702], [6.477, 1.127, 8.223], [5.651, 0.331, 9.323], [9.826, 3.986, 10.171], [6.849, 0.058, 10.362], [1.954, 1.667, 20.959], [6.797, 8.0, 7.613], [1.615, 2.37, 11.291], [1.538, 8.068, 6.024], [9.853, 0.628, 8.293], [2.889, 5.972, 6.353], [6.051, 10.086, 6.171], [1.566, 0.539, 15.029], [0.933, 1.192, 10.4], [4.785, 4.361, 5.449], [3.003, 1.954, 11.963], [1.853, 3.628, 10.282], [4.527, 1.612, 11.702], [0.088, 10.481, 9.732], [9.567, 6.902, 5.804], [9.012, 4.281, 12.723], [6.01, 9.563, 12.593], [6.582, 7.018, 11.429], [9.976, 4.324, 5.773], [4.895, 9.647, 8.493], [7.15, 6.618, 8.406], [6.222, 2.207, 5.612], [10.43, 9.798, 19.503], [1.047, 6.031, 9.626], [7.487, 4.775, 5.339], [0.604, 3.731, 7.897], [3.409, 4.463, 6.331], [5.507, 8.925, 7.175], [6.265, 3.812, 5.898], [5.849, 4.15, 11.278], [5.608, 5.712, 11.646], [0.049, 7.833, 8.194], [8.544, 1.918, 11.502], [2.859, 7.511, 6.793], [7.28, 7.154, 12.936], [9.984, 9.557, 6.193], [4.272, 0.227, 19.228], [9.77, 0.587, 6.686], [8.864, 3.455, 24.647], [1.871, 8.706, 24.654], [7.114, 10.12, 25.132], [3.614, 1.06, 26.661], [0.085, 4.53, 22.974], [3.679, 0.462, 21.319], [1.898, 3.118, 22.526], [5.366, 2.207, 26.235], [8.866, 1.257, 21.198], [8.766, 6.65, 21.131], [3.62, 8.751, 26.612], [0.366, 0.431, 21.219], [8.368, 7.807, 18.506], [1.868, 5.984, 24.844], [7.117, 6.311, 26.656], [10.089, 5.623, 19.024], [7.116, 4.87, 25.13], [1.867, 3.456, 24.649], [7.105, 4.493, 22.843], [5.369, 3.453, 24.648], [3.616, 10.119, 25.135], [3.53, 7.225, 22.767], [8.866, 8.704, 24.65], [9.048, 3.804, 18.73], [0.118, 6.31, 26.658], [5.365, 0.733, 24.846], [7.117, 1.061, 26.656], [10.492, 0.555, 14.743], [9.238, 6.543, 17.35], [1.849, 9.907, 16.177], [8.865, 2.208, 26.232], [3.618, 3.502, 26.606], [9.72, 10.009, 17.038], [1.868, 7.455, 26.236], [1.867, 0.734, 24.846], [0.116, 1.062, 26.659], [3.618, 6.309, 26.657], [5.478, 1.63, 21.138], [6.98, 0.548, 19.564], [3.638, 4.543, 22.989], [0.116, 10.121, 25.134], [3.617, 4.87, 25.13], [8.795, 8.242, 22.536], [2.049, 9.662, 21.028], [5.323, 3.124, 22.564], [3.484, 5.765, 21.257], [7.065, 7.27, 22.894], [0.22, 1.941, 22.767], [3.808, 5.657, 19.176], [5.367, 7.456, 26.232], [1.866, 2.207, 26.234], [0.116, 8.752, 26.61], [5.301, 8.259, 22.609], [3.628, 9.784, 23.016], [7.154, 1.973, 22.757], [8.866, 0.731, 24.844], [1.821, 8.315, 22.507], [5.365, 8.704, 24.647], [9.024, 2.981, 22.559], [7.235, 9.914, 23.042], [5.367, 5.982, 24.842], [9.357, 3.924, 20.831], [7.114, 8.753, 26.606], [3.436, 3.045, 18.315], [7.116, 3.504, 26.608], [5.504, 9.726, 21.28], [0.114, 3.503, 26.605], [0.116, 4.871, 25.131], [8.867, 7.456, 26.235], [8.867, 5.983, 24.844], [0.067, 9.754, 22.839], [0.142, 5.704, 21.146], [7.662, 0.808, 15.378], [1.968, 2.35, 17.642], [7.053, 0.501, 21.456], [5.858, 2.243, 17.821], [5.514, 8.826, 13.983], [1.899, 2.033, 15.801], [3.66, 9.131, 15.166], [5.301, 4.059, 18.753], [2.705, 0.067, 14.02], [7.196, 4.482, 19.474], [8.838, 1.862, 17.796], [2.785, 5.858, 16.644], [1.136, 9.166, 17.887], [6.82, 9.884, 17.45], [9.157, 1.124, 16.101], [4.437, 0.109, 16.494], [9.603, 2.813, 15.426], [2.396, 7.653, 14.797], [3.635, 1.986, 22.773], [0.591, 3.291, 18.162], [5.457, 5.363, 17.325], [8.433, 9.715, 18.815], [5.343, 6.809, 21.109], [8.581, 4.737, 17.091], [0.768, 5.467, 14.897], [10.42, 3.89, 14.015], [5.01, 7.581, 15.95], [7.012, 5.72, 21.24], [5.472, 0.481, 17.922], [5.328, 7.854, 18.593], [1.865, 4.431, 21.03], [1.756, 0.759, 18.316], [4.269, 6.803, 17.743], [5.945, 5.47, 14.562], [1.81, 6.943, 20.887], [0.09, 7.224, 22.679], [0.531, 7.359, 16.73], [8.205, 9.365, 20.914], [5.071, 4.252, 20.885], [6.46, 7.073, 14.694], [7.909, 7.109, 15.718], [0.784, 2.818, 12.615]]}, "structure_after_r2SCAN": {"cell_angstrom": [10.5, 10.5, 32.0], "elements": "O O O O O O Si O Si Si Si O O O O O Si Si Si O O O O O O Si Si Si O O O Si O O O O Si O O O O Si O O O O Si Si O O Si Si O O Si O O O O O Si Si Si Si O O O Si O O O Si O O Hf O O Hf Hf Hf O O O Hf O O O O Hf O O O Hf O O Hf O O O O Hf O Hf O O Hf O O O O O O Hf Hf Hf O Hf Hf O O O Hf Hf O Hf O O O Hf O Hf O O O O O O O O Hf Hf O O Hf O W W O O O Zr Zr O O O O Zr O W O O O O O O Zr O O O Zr O Zr W O O O W O O O O O O W O O", "tags": "010001100100101110101101100111011110100001101111011100001100000110101010222211121121122122122121222111221222211122111111122211121211212121222211111111111111111111111111111111111111111111", "positions_angstrom": [[2.609, 7.785, 8.377], [7.396, 4.024, 10.807], [5.663, 5.964, 8.594], [4.306, 8.141, 6.428], [8.296, 1.01, 6.265], [5.836, 8.332, 11.47], [8.159, 0.24, 11.272], [8.242, 5.737, 7.589], [5.286, 4.387, 8.527], [8.788, 3.421, 11.312], [10.488, 8.053, 6.542], [6.395, 3.799, 7.518], [5.412, 2.854, 12.246], [2.153, 3.563, 5.808], [5.045, 3.767, 9.959], [1.104, 9.082, 9.932], [0.75, 4.346, 9.442], [8.825, 5.439, 6.102], [1.243, 7.603, 9.202], [3.838, 4.085, 7.866], [4.676, 1.117, 10.218], [3.549, 7.501, 17.267], [0.274, 1.742, 6.098], [7.66, 9.996, 12.63], [5.192, 0.236, 12.631], [6.728, 1.001, 6.595], [0.624, 3.317, 6.343], [2.081, 5.801, 15.681], [7.543, 6.882, 9.987], [9.426, 9.989, 10.668], [6.477, 1.127, 8.223], [5.704, 0.283, 9.328], [9.871, 3.929, 10.218], [6.932, -0.092, 10.284], [2.471, 0.545, 20.708], [6.797, 8.0, 7.613], [1.689, 2.273, 11.281], [1.538, 8.068, 6.024], [9.853, 0.628, 8.293], [2.889, 5.972, 6.353], [6.051, 10.086, 6.171], [1.926, -0.356, 14.66], [0.982, 1.139, 10.364], [4.785, 4.361, 5.449], [3.033, 1.746, 12.006], [1.903, 3.559, 10.295], [4.6, 1.487, 11.795], [0.129, 10.434, 9.702], [9.567, 6.902, 5.804], [9.021, 4.043, 12.792], [6.13, 9.413, 12.68], [6.666, 6.935, 11.369], [9.976, 4.324, 5.773], [4.895, 9.647, 8.493], [7.15, 6.618, 8.406], [6.222, 2.207, 5.612], [10.891, 8.836, 19.235], [1.063, 5.99, 9.618], [7.487, 4.775, 5.339], [0.604, 3.731, 7.897], [3.409, 4.463, 6.331], [5.507, 8.925, 7.175], [6.265, 3.812, 5.898], [5.868, 4.089, 11.293], [5.645, 5.671, 11.63], [0.049, 7.833, 8.194], [8.56, 1.806, 11.426], [2.859, 7.511, 6.793], [7.602, 6.948, 12.731], [9.984, 9.557, 6.193], [4.746, -0.747, 18.981], [9.77, 0.587, 6.686], [9.392, 2.255, 24.348], [2.399, 7.506, 24.355], [7.642, 8.919, 24.834], [4.142, -0.14, 26.362], [0.595, 3.386, 22.652], [4.194, -0.659, 21.048], [2.418, 1.991, 22.226], [5.894, 1.007, 25.936], [9.39, 0.141, 20.974], [9.3, 5.55, 20.832], [4.148, 7.551, 26.314], [0.872, -0.665, 20.984], [8.787, 6.737, 18.204], [2.395, 4.784, 24.546], [7.645, 5.11, 26.358], [10.58, 4.656, 18.697], [7.644, 3.669, 24.832], [2.395, 2.256, 24.351], [7.641, 3.333, 22.525], [5.897, 2.253, 24.35], [4.144, 8.919, 24.837], [4.053, 6.071, 22.461], [9.394, 7.504, 24.352], [9.536, 2.889, 18.341], [0.646, 5.11, 26.36], [5.893, -0.468, 24.548], [7.644, -0.139, 26.358], [10.847, -0.407, 14.414], [9.825, 5.631, 17.008], [2.184, 9.148, 15.933], [9.393, 1.007, 25.933], [4.146, 2.302, 26.308], [10.174, 9.092, 16.828], [2.396, 6.255, 25.938], [2.395, -0.466, 24.547], [0.644, -0.138, 26.36], [4.146, 5.108, 26.358], [5.996, 0.498, 20.892], [7.537, -0.482, 19.313], [4.177, 3.392, 22.673], [0.644, 8.921, 24.836], [4.145, 3.669, 24.832], [9.328, 7.106, 22.232], [2.559, 8.536, 20.677], [5.838, 2.002, 22.258], [4.01, 4.644, 20.944], [7.595, 6.116, 22.585], [0.736, 0.827, 22.499], [4.319, 4.678, 18.856], [5.895, 6.256, 25.934], [2.394, 1.007, 25.936], [0.644, 7.552, 26.311], [5.83, 7.119, 22.302], [4.127, 8.607, 22.707], [7.669, 0.819, 22.512], [9.394, -0.469, 24.546], [2.354, 7.179, 22.187], [5.893, 7.504, 24.349], [9.535, 1.871, 22.236], [7.747, 8.733, 22.752], [5.895, 4.781, 24.543], [9.845, 2.821, 20.468], [7.642, 7.552, 26.308], [3.986, 2.205, 17.718], [7.644, 2.303, 26.31], [6.019, 8.602, 20.986], [0.641, 2.303, 26.307], [0.644, 3.671, 24.833], [9.395, 6.256, 25.937], [9.395, 4.783, 24.546], [0.606, 8.599, 22.555], [0.668, 4.596, 20.82], [8.008, -0.257, 15.294], [2.457, 1.518, 17.189], [7.57, -0.614, 21.195], [6.445, 1.304, 17.683], [5.85, 8.468, 14.004], [2.27, 1.155, 15.379], [4.003, 8.27, 15.142], [5.818, 3.143, 18.398], [3.086, -0.93, 13.747], [7.716, 3.605, 19.059], [9.37, 0.993, 17.479], [3.218, 5.011, 16.478], [1.723, 8.419, 17.71], [7.161, 8.813, 17.241], [9.568, 0.142, 15.818], [4.836, -0.566, 16.294], [9.818, 1.801, 15.021], [2.752, 6.782, 14.601], [4.157, 0.847, 22.5], [1.122, 2.512, 17.702], [5.98, 4.527, 16.983], [8.886, 8.624, 18.522], [5.872, 5.682, 20.816], [9.181, 3.825, 16.62], [0.873, 4.855, 15.12], [10.329, 3.43, 14.093], [5.501, 6.793, 15.728], [7.552, 4.619, 20.954], [5.948, -0.442, 17.69], [5.735, 6.884, 18.484], [2.39, 3.31, 20.72], [2.213, 0.022, 18.062], [4.788, 5.893, 17.462], [6.602, 4.957, 14.194], [2.343, 5.827, 20.57], [0.63, 6.077, 22.37], [1.11, 6.656, 16.782], [8.722, 8.249, 20.621], [5.609, 3.127, 20.53], [6.983, 6.575, 14.49], [8.476, 6.484, 15.444], [0.835, 2.696, 12.598]]}, "run_times": ["melt and quench of 2 cells with the learned potential PET-MAD, 64 runs (186 atoms): 4,592 to 6,851 s each on 4 vCPUs (AMD EPYC).", "r²SCAN relaxation, 128 runs (186 atoms): 148 to 1,033 s each on 16 vCPUs (AMD EPYC, Intel Xeon).", "HSE06 single point, 4 runs (186 atoms): 611 to 1,264 s each on 16 vCPUs (AMD EPYC, Intel Xeon)."]}